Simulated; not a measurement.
{"formula": "BI3", "space_group": "P6_3/m", "property": "relaxed structure and formation energy", "method": {"name": "r²SCAN+rVV10", "program": "our DFT code", "known_error": "On crystals of molecules or chains in our tests, it missed measured formation enthalpies by 0.07 eV per atom and volumes by 3% on average. Its competing phases and elements may have used any of our builds. Put on one zero, their energies agreed within 0.13 meV per atom in nine of ten, but about one magnetic run in fifty ended in another state."}, "notes": ["A learned potential took the relaxation's first steps, and DFT finished it. No distortion of lower symmetry was looked for, except any that an order of spins or orbitals brings, so the crystal may be unstable against one.", "The values with spin–orbit coupling rest on a further run, with no atom moved. All the others leave it out. In our tests on six compounds, our DFT code and VASP differed by 0.01 eV per atom on average in the coupling's effect on the formation energy.", "The hull is built from a list of measured and predicted phases of these elements, in the same method. Most of those were relaxed by a learned potential and then loosely by DFT, which in a few left the potential's cell as it was.", "The cohesive energy is relative to free atoms, and not to free molecules.", "Our list of phases has no other structure of this formula, so none was compared.", "In a crystal of molecules, the gap in r²SCAN+rVV10 was typically 35 to 45% narrower than by G₀W₀ in our tests.", "With spin–orbit coupling a gap in r²SCAN+rVV10 is usually too narrow, so it needn't be nearer the real one than the gap without."], "values": {"formation_energy_eV_per_atom": -0.069, "energy_above_hull_meV_per_atom": 0, "cohesive_energy_eV_per_atom": 2.73, "band_gap_eV": 2.88, "gap_is_direct": false, "least_direct_gap_eV": 3.09, "density_g_per_cm3": 4.28, "volume_Å3_per_atom": 37.95, "magnetic_order": "none", "formation_energy_with_spin_orbit_eV_per_atom": -0.055, "band_gap_with_spin_orbit_eV": 2.74, "least_direct_gap_with_spin_orbit_eV": 2.83, "dimensions_of_bonding": 0, "is_polar": false, "nearest_neighbours_Å": {"B–I": 2.12}, "neighbours": {"B": "3 I at 2.12 Å", "I": "1 B at 2.12 Å"}, "lowest_mixture_of_other_formulas": [{"formula": "B9I9", "space_group": "R32", "share_of_atoms": 0.5, "formation_energy_eV_per_atom": -0.054, "structure_is_by_analogy": true}, {"formula": "I2", "share_of_atoms": 0.5}]}, "measured": ["Measured at an unlisted temperature: a = 6.997 Å and c = 7.261 Å (Santiso-Quiñones and Krossing, Zeitschrift für anorganische und allgemeine Chemie 634, 704, 2008; COD 1511187). The relaxed volume is 1.4% smaller. In the measured cell, the relaxed fractional coordinates put every atom within 0.01 Å of its measured place.", "The measured melting point is 323 K (quoted by Bagheri and Komsa, arXiv:2207.07364, 2022).", "Measured: cohesive energy 2.38 eV per atom (heats of formation).", "Measured: density 3.96 g/cm³ (298 K).", "Measured: formation enthalpy -11.3 kcal/mol, or -0.123 eV/atom (hydrolysis solution calorimetry).", "Measured: formation enthalpy -37 kJ/mol.", "Measured: volume 38.48 Å³/atom (diffraction).", "Measured: volume 38.96 Å³/atom (diffraction)."], "structure": {"cell": {"a": 6.982, "c": 7.19}, "sites": [["B", "2c", "1/3", "2/3", 0.25], ["I", "6h", 0.0388, 0.3545, 0.25]], "relaxed_in": "r²SCAN+rVV10", "before_relaxation": {"source": "a measured one from the Crystallography Open Database", "space_group": "P6_3/m", "cell": {"a": 6.997, "c": 7.261}, "sites": [["B", "2c", "1/3", "2/3", 0.25], ["I", "6h", 0.0382, 0.355, 0.25]]}}, "notes_on_the_results": {"notes": ["The strongest bonds, judged by their lengths, form separate BI₃ groups, and the shortest contact between those is I–I at 4.07 Å.", "The formation energy is relative to α-rhombohedral B and solid I₂.", "No moments survive from a start with parallel spins.", "The band gap is indirect, from K to a point near k = (0, 0, 0.33). The least direct gap lies at a point near k = (0, 0, 0.34). Here k is in the reciprocal axes of the conventional cell."]}, "run_times": {"relaxation_and_ground_state": ["Our DFT code, r²SCAN+rVV10 single point, 2 runs (8 atoms): 5 s (3×3×3 k-mesh) and 10 s (48 k-points, spin-polarised) on 4 vCPUs (AMD EPYC).", "Our DFT code, r²SCAN+rVV10 relaxation (8 atoms, 48 k-points, 6 steps): 13 s on 4 vCPUs (AMD EPYC).", "Our DFT code, r²SCAN+rVV10 relaxation (8 atoms, 162 k-points, 2 steps): 6 s on 16 vCPUs (AMD EPYC).", "Our DFT code, r²SCAN+rVV10 single point with band energies, 2 runs (8 atoms, 4×4×4 k-mesh): 10 s (bands at 18 k-points) and 13 s (bands at 34 k-points) on 4 vCPUs (AMD EPYC).", "Our DFT code, r²SCAN+rVV10+SOC single point with band energies, 2 runs (8 atoms, 3×3×3 k-mesh): 5 s (with a search for the band edges over many further k-points) and 6 s (bands at 10 k-points) on 16 vCPUs (AMD EPYC).", "Together these used 7.9 vCPU-minutes."]}}